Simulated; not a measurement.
{"formula": "Sr2Mg2P3", "space_group": "C2/m", "property": "dielectric response", "method": {"name": "r²SCAN perturbation theory, at 0 K", "program": "dft", "known_error": "In our tests against measurements, in r²SCAN, electronic permittivities of main-group and closed-shell compounds were typically 4% too high (65 crystals), and static ones under 20 were 4% off (85, mostly measured at room temperature)."}, "notes": ["In our tests on crystals that have gaps under 1.5 eV and no Pb or Bi, the electronic permittivity was up to 40% off.", "The indices and the reflectance, at normal incidence, hold well below the gap and above the vibrations, and the polarisability is by Clausius and Mossotti's relation. A single permittivity is a mean over directions, and the single index and the reflectance follow from the mean electronic permittivity. The principal indices are listed lowest first, and the birefringence is their spread.", "Tensors have x along a and y in the plane of a and b, and a Born tensor is that of the atom at its site's listed position, with a row for each direction of the field. An element's sites are numbered in the structure's order.", "The listed frequencies are harmonic, at Γ and transverse, with each degenerate set given once. Stability away from Γ wasn't calculated."], "caution": "Some of these results are doubtful; see the notes after them.", "values": {"static_permittivity": 14.6, "electronic_permittivity": 7.51, "ionic_permittivity": 7.08, "refractive_index": 2.74, "principal_refractive_indices": [2.695, 2.714, 2.81], "birefringence": 0.115, "reflectance_below_the_gap": 0.216, "electronic_polarisability_Å3_per_formula_unit": 27.5, "static_permittivity_tensor": [[14.7, 0, 0.7], [0, 14.1, 0], [0.7, 0, 15.0]], "electronic_permittivity_tensor": [[7.32, 0, 0.17], [0, 7.37, 0], [0.17, 0, 7.85]], "born_charges_e": [{"site": "Sr1", "mean": 2.4, "tensor": [[2.55, 0, 0.01], [0, 2.46, 0], [-0.09, 0, 2.2]]}, {"site": "Sr2", "mean": 2.44, "tensor": [[2.54, 0, 0.14], [0, 2.23, 0], [0.53, 0, 2.54]]}, {"site": "Mg1", "mean": 1.72, "tensor": [[1.76, 0, -0.13], [0, 1.82, 0], [-0.21, 0, 1.59]]}, {"site": "Mg2", "mean": 1.71, "tensor": [[1.63, 0, 0.04], [0, 1.72, 0], [-0.32, 0, 1.78]]}, {"site": "P1", "mean": -3.02, "tensor": [[-3.03, 0, -0.1], [0, -2.86, 0], [-0.06, 0, -3.16]]}, {"site": "P2", "mean": -2.94, "tensor": [[-3.23, 0, -0.06], [0, -2.96, 0], [0, 0, -2.65]]}, {"site": "P3", "mean": -2.32, "tensor": [[-2.23, 0, 0.1], [0, -2.41, 0], [0.15, 0, -2.31]]}], "infrared_active_frequencies_cm-1": [83, 84, 129, 129, 152, 156, 159, 168, 191, 202, 216, 244, 247, 284, 308, 318, 327, 353], "permittivity_that_each_adds": [0.0, 0.14, 0.13, 0.3, 1.18, 1.14, 1.07, 0.23, 0.0, 0.11, 0.55, 0.21, 0.44, 0.06, 0.64, 0.15, 0.41, 0.32], "other_optical_frequencies_cm-1": [85, 91, 97, 101, 109, 122, 130, 133, 165, 175, 190, 192, 225, 245, 273, 295, 304, 317, 321, 369, 397], "highest_polar_longitudinal_frequency_cm-1": 381}, "structure": {"cell": {"a": 16.12, "b": 4.31, "c": 12.034, "beta": 126.3}, "sites": [["Sr", "4i", 0.1151, 0, 0.4643], ["Sr", "4i", 0.2285, 0, 0.8295], ["Mg", "4i", 0.0883, 0, 0.1552], ["Mg", "4i", 0.4604, 0, 0.1834], ["P", "4i", 0.1152, 0, 0.9633], ["P", "4i", 0.3481, 0, 0.6992], ["P", "4i", 0.4326, 0, 0.3856]], "relaxed_in": "r²SCAN", "starting_structure": "a calculated one from the Alexandria database"}, "ground_state": {"method": "r²SCAN", "program": "dft", "energy_above_hull_meV_per_atom": 32, "magnetic_order": "none"}, "notes_on_the_results": {"notes": ["The k-mesh may be coarse for the vibrations. It wasn't refined further, since a small error in their forces would change the static permittivity by under 4%.", "The least direct gap is only 0.87 eV in r²SCAN, whose gaps are usually too narrow, so the electronic permittivity and the figures that grow with it may be too large. In our tests r²SCAN's ε∞ was 7% above measurement in GaAs, but 29% in Cu₂O, whose band edge has d states.", "Of the 7.08 that the ions add to the mean permittivity, 1.18 comes from the vibration at 152 cm⁻¹ (kinetic energy 51% Sr, 35% P and 14% Mg), 1.14 from that at 156 cm⁻¹ (80% P and 19% Sr) and 1.07 from that at 159 cm⁻¹ (66% P and 29% Sr). The lowest vibration that adds 0.1 or more is at 84 cm⁻¹ (84% Sr), and adds 0.14. The polar vibrations' mean frequency, weighted by what each adds and taken over inverse squares, is 174 cm⁻¹.", "The lowest optical vibration's kinetic energy is 93% Sr, and the highest one's 93% P.", "The structure's symmetry forbids piezoelectricity.", "The remaining notes are on the crystal's structure and ground state.", "At its size, the gap in r²SCAN is typically 20 to 40% too narrow, by our tests, and can be under half the real one."]}, "run_times": {"this_property": ["r²SCAN DFPT Γ-point phonons, permittivity and Born charges with their ground state (14 atoms, 81 k-points, 375-point k-mesh for the density and further k-points of its own for the field's response): 1.9 min on 16 vCPUs (AMD EPYC)."]}}